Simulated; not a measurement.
{"formula": "Cs2Ni3S4", "space_group": "P6_3/mmc", "property": "point defect", "of": {"defect": "interstitial H"}, "method": {"name": "HSE06 supercell at one k-point, with the atoms held where r²SCAN+rVV10 left them after a search in PBEsol, and corrected for its size", "program": "VASP 6.6.1, with our DFT code for the band gap and the permittivities, our DFT code for the step to the valence-band top, and pydefect 0.10.1 for the correction", "known_error": "This sort of defect wasn't checked systematically, but donors' levels deeper than 0.1 eV were 0.3 eV from measured ones on average, and anion vacancies' 0.5 eV. Any check of this hybrid's levels against measurement, here or in the notes, used r²SCAN's step from the supercell's highest filled level to the valence-band top. None was repeated with the hybrid's own step, which is used here. That step is calculated in our DFT code, and is taken to be the same in VASP."}, "notes": ["Charges from +1 to −1 were calculated, in a supercell of 54 atoms whose images lie 10.1 Å apart. There, at one mean-value k-point, away from Γ, VASP relaxed 14 defect structures with PBEsol, and then, with r²SCAN+rVV10, the best at each charge that the defect held. A relaxation stops, often at its first step in the second functional, once it is predicted to gain under 4 meV more in the first or 8 meV in the second, and that gain is counted. One that runs out of steps may have up to 50 meV left. The size correction (after Kumagai and Oba) uses a static permittivity of 6.4 to 8.9 by axis.", "Each charge's spin was chosen at a k-point that splits degenerate levels, and in PBEsol unless another came close there, so a higher one may be the true one. Only its likeliest places were calculated, so a lower one may have been missed. Only the nearest neighbours are listed, so longer bonds may be left out.", "The remaining notes are on the crystal's structure and ground state.", "The gap in r²SCAN+rVV10 is typically 20 to 30% too narrow, by our tests."], "caution": "Some of these results are doubtful; see the notes after them.", "structure": {"cell": {"a": 5.81, "c": 14.951}, "sites": [["Cs", "4f", "1/3", "2/3", 0.0877], ["Ni", "6h", 0.8337, 0.6674, 0.25], ["S", "4e", 0, 0, 0.1548], ["S", "4f", "1/3", "2/3", 0.6548]], "relaxed_in": "r²SCAN+rVV10", "starting_structure": "a calculated one from the Materials Project"}, "values": {"host_band_gap_eV": 2.38, "stable_charges": [1, 0, -1], "transition_levels": [{"charges": "+1/0", "above_valence_band_eV": 0.57, "below_conduction_band_eV": 1.81}, {"charges": "0/-1", "above_valence_band_eV": 1.67, "below_conduction_band_eV": 0.71}]}, "ground_state": {"method": "r²SCAN+rVV10", "program": "our DFT code", "energy_above_hull_meV_per_atom": 0, "magnetic_order": "none"}, "notes_on_the_results": {"notes": ["VASP then ran HSE06 on three of the defect's structures and on the perfect cell, with the atoms held. Those are the states that were stable in r²SCAN or might become so, and the hybrid hasn't tested any other charge. The valence-band top is the perfect cell's highest level, moved by HSE06's own step from its k-point to the true top, and the gap of 2.4 eV is HSE06's by our DFT code. The step from the perfect cell's highest filled level to the valence-band top is 0.19 eV, by two HSE06 runs in our DFT code on r²SCAN+rVV10's structures: the perfect supercell at its one k-point, and the crystal's own cell on a k-mesh. Having only one k-point shifts that level, usually downwards through the exact exchange, and counting the step from it cancels that error.", "As the Fermi level rises through the gap, the defect's charge goes from +1 to 0, then −1. (+1/0) lies 0.57 eV above the valence-band top and 1.81 eV below the conduction-band bottom. (0/−1) lies 1.67 eV above the valence-band top and 0.71 eV below the conduction-band bottom.", "At a charge of +1, it has 2 Ni at 1.62 Å. At a charge of 0, with one unpaired electron and 85% of the atoms' spin on two Ni, it has 2 Ni at 1.57 to 1.66 Å. At a charge of −1, with two unpaired electrons and 79% of the atoms' spin on one Ni, it has 1 Ni at 1.56 Å.", "Another form of this crystal is 3 meV per atom lower, so this one may be unstable to a distortion that this supercell can't hold."]}, "run_times": {"this_property": ["Our DFT code, r²SCAN single point, 2 runs (18 atoms): 14 s (32 k-points) and 19 s (147 k-points) on 4 vCPUs (AMD EPYC).", "Our DFT code, r²SCAN single point with band energies, 3 runs (18 atoms, 32 k-points): from 10 s (bands at 33 k-points) to 11 s (bands at 42 k-points) on 16 vCPUs (AMD EPYC), summing to 31 s.", "Our DFT code, HSE06 single point with band energies (18 atoms, 50 k-points, bands at 3 k-points): 3.4 min on 16 vCPUs (AMD EPYC).", "Our DFT code, r²SCAN single point with band energies (18 atoms, 50 k-points, bands at 4 k-points): 12 s on 4 vCPUs (AMD EPYC).", "Our DFT code, r²SCAN DFPT Γ-point phonons, permittivity and Born charges with their ground state (18 atoms, 81 k-points, further k-points of its own for the field's response): 85 s on 16 vCPUs (AMD EPYC).", "pydefect, finite-size charge corrections, 18 runs: 2 to 3 s each on 4 vCPUs, summing to 42 s.", "Our DFT code, HSE06 single point of the perfect supercell for the step to the valence-band top (54 atoms, 1 k-point): 13 s on 16 vCPUs (Intel Xeon).", "Our DFT code, HSE06 single point with band edges for the step to the valence-band top (18 atoms, 50 k-points): 20 s on 16 vCPUs (Intel Xeon).", "Its runs, timed or not, include those on the perfect crystal, and the semilocal search for the defect's structures."]}}